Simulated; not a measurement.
{"formula": "CaFeZr2N4", "space_group": "Cmcm", "property": "relaxed structure and formation energy", "method": {"name": "r²SCAN", "program": "dft", "known_error": "On magnetic metals in our tests, it missed measured formation enthalpies by 0.08 eV per atom and volumes by 2% on average. Its competing phases and elements may have used any of our builds. Put on one zero, their energies agreed within 0.13 meV per atom in nine of ten, but about one magnetic run in fifty ended in another state."}, "notes": ["A learned potential took the relaxation's first steps, and DFT finished it. No distortion of lower symmetry was looked for, except any that an order of spins or orbitals brings, so the crystal may be unstable against one.", "The hull is built from a list of measured and predicted phases of these elements, in the same method. Most of those were relaxed by a learned potential and then loosely by DFT, which in a few left the potential's cell as it was.", "In our tests the cohesive energies of 22 transition metals missed by 0.4 eV per atom on average, and a compound carries its elements' errors in proportion.", "The states at the Fermi level are averaged over about 0.1 eV.", "A label such as N1 counts that element's sites, in the structure's order.", "Our list of phases has no other structure of this formula, so none was compared.", "r²SCAN can give a metal moments that are too large, or that the real one lacks, and can choose the wrong order."], "caution": "Some of these results are doubtful; see the notes after them.", "values": {"formation_energy_eV_per_atom": -1.391, "energy_above_hull_meV_per_atom": 48, "cohesive_energy_eV_per_atom": 6.05, "band_gap_eV": 0.0, "states_at_fermi_level_per_eV_per_atom": 0.27, "unenhanced_sommerfeld_coefficient_mJ_per_K2_per_mol_of_atoms": 0.65, "density_g_per_cm3": 5.52, "volume_Å3_per_atom": 12.57, "magnetic_order": "antiferromagnetic", "kind_of_order_is_decided_in_this_method": true, "net_moment_μB_per_formula_unit": 0.0, "dimensions_of_bonding": 3, "is_polar": false, "nearest_neighbours_Å": {"Fe–N": 1.9, "Zr–N": 2.13, "Ca–N": 2.48}, "neighbours": {"Ca": "8 N (2 at 2.48, 4 at 2.69 and 2 at 3.02 Å) and 1 Fe at 2.95 Å", "Fe": "4 N (2 at 1.90 and 2 at 1.95 Å) and 4 Zr at 2.81 Å [FeN₄ tetrahedron]", "Zr": "6 N at 2.13 to 2.37 Å, 2 Fe at 2.81 Å and 5 Zr (1 at 3.10, 2 at 3.25 and 2 at 3.26 Å) [ZrN₆ octahedron, uneven bonds, angles 84 to 99°]", "N1": "4 Zr at 2.25 Å and 2 Ca at 3.02 Å", "N2": "2 Fe at 1.95 Å (113° apart), 2 Zr at 2.37 Å and 2 Ca at 2.48 Å", "N3": "1 Fe at 1.90 Å, 3 Zr (1 at 2.13 and 2 at 2.30 Å) and 2 Ca at 2.69 Å"}, "shortest_distances_of_other_pairs_Å": {"Ca–Ca": 3.25, "Fe–Fe": 3.25, "Ca–Zr": 3.72}, "lowest_mixture_of_other_formulas": [{"formula": "CaZr4N6", "space_group": "Cmcm", "share_of_atoms": 0.458, "formation_energy_eV_per_atom": -1.795, "structure_is_from": "Alexandria"}, {"formula": "CaZrN2", "space_group": "R-3m", "share_of_atoms": 0.333, "formation_energy_eV_per_atom": -1.767, "structure_is_from": "the Materials Project"}, {"formula": "FeN", "space_group": "F-43m", "share_of_atoms": 0.155, "formation_energy_eV_per_atom": -0.15, "structure_is_from": "the Materials Project"}, {"formula": "Fe8N", "space_group": "I4/mmm", "share_of_atoms": 0.054, "formation_energy_eV_per_atom": -0.06, "structure_is_from": "the Materials Project"}], "energy_above_that_mixture_meV_per_atom": 48}, "structure": {"cell": {"a": 3.249, "b": 11.044, "c": 11.209}, "sites": [["Ca", "4c", 0, 0.1017, 0.25], ["Fe", "4c", 0, 0.8349, 0.25], ["Zr", "8f", 0, 0.3683, 0.0477], ["N", "4a", 0, 0, 0], ["N", "4c", 0, 0.4319, 0.25], ["N", "8f", 0, 0.2645, 0.612]], "relaxed_in": "r²SCAN", "before_relaxation": {"source": "a calculated one from the Alexandria database", "space_group": "Cmcm", "cell": {"a": 3.238, "b": 11.085, "c": 11.168}, "sites": [["Ca", "4c", 0, 0.1081, 0.25], ["Fe", "4c", 0, 0.8414, 0.25], ["Zr", "8f", 0, 0.3671, 0.046], ["N", "4a", 0, 0, 0], ["N", "4c", 0, 0.4239, 0.25], ["N", "8f", 0, 0.2642, 0.617]]}}, "notes_on_the_results": {"notes": ["Through its 8 N, Ca shares faces with 2 Ca, edges with 3 Fe and 10 Zr, and corners with 2 Ca, 2 Fe and 4 Zr. Through its 4 N, Fe shares edges with 3 Ca and 4 Zr, and corners with 2 Ca, 2 Fe (Fe–N–Fe 113°) and 2 Zr. Through its 6 N, Zr shares edges with 5 Ca, 2 Fe and 5 Zr, and corners with 2 Ca, 1 Fe and 3 Zr (Zr–N–Zr 146 to 180°).", "The formation energy is relative to fcc Ca, ferromagnetic bcc Fe, ω-Zr (lower in r²SCAN than its usual form) and N₂ molecules.", "In its magnetic order, a distortion shifts atoms by up to 0.03 Å, which is averaged out in the structure that is given. Before that averaging, Fe has 4 N (2 at 1.90, 1 at 1.92 and 1 at 1.98 Å).", "It has no gap, as the valence and conduction bands overlap, by at least 0.51 eV.", "Without a U, r²SCAN may turn an insulating nitride with moments into a metal: in our tests HSE06 opened a gap of over 0.3 eV in 12 of 40 such metals."]}, "run_times": {"relaxation_and_ground_state": ["The learned potential PET-OMat, first guess at the structure, which DFT may not use (16 atoms): 11 s on 4 vCPUs (AMD EPYC).", "r²SCAN single point, 2 runs (16 atoms): 15 s (240 k-points, light settings) and 20 s (48 k-points, spin-polarised) on 4 vCPUs (AMD EPYC).", "r²SCAN single point, 22 runs (spin-polarised): from 12 s (16 atoms, 300 k-points, light settings) to 1.7 min (32 atoms, 320 k-points) on 16 vCPUs, summing to 13 min.", "r²SCAN relaxation, 5 runs (spin-polarised): from 32 s (16 atoms, 192 k-points, 10 steps) to 70 s (32 atoms, 100 k-points, 7 steps) on 16 vCPUs (AMD EPYC), summing to 4.6 min.", "r²SCAN single point with band energies, 3 runs (32 atoms, 320 k-points, spin-polarised): from 1.7 min (bands at 27 k-points) to 3.1 min (bands at 201 k-points) on 16 vCPUs (AMD EPYC), summing to 7.0 min.", "Together these used 6.7 vCPU-hours."]}}